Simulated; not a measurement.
{"material": "amorphous SiO₂/largely crystalline HfO₂ with an oxide layer of 50% Al and 50% Na", "family": "dipole layers between amorphous silica and largely crystalline hafnia", "design": {"dopant": "Na", "codopant": "Al", "share": 50}, "added_cations_1e14_per_cm2": {"Al": 3.63, "Na": 3.63}, "method": "Learned potentials made this structure. NEP89 quenched the two films, and PET-MAD relaxed them, and then, with every mass set to 25 u, melted the middle of the stack at 5000 K, held it at 3200 K for 4.5 ps, cooled it to 1400 K in 9 ps and then to 100 K, and relaxed it. r²SCAN at 500 eV (PAW, Γ point, dipole correction) then relaxed it for up to 12 steps, towards 0.12 eV/Å. Atoms tagged 0 stayed where the potentials put them, and those tagged 2 moved as one body. The undoped stacks' and crystalline oxides' values were calculated beforehand in the DFT code, with the same PAW files. A threshold shift is the vacuum step of a blank, which is the same stack with a layer of HfO₂, less this stack's.", "check_against_measurements": "This method missed its check: for six elements, differences between mean shifts were 0.32 V off, where 0.25 was allowed and predicting no change gives 0.44. That supports a large change's direction, and not its size. The other quantities are unchecked. Measured with Al alone, in other stacks: +40 mV for each 10¹⁴/cm² (Suarez-Segovia et al., IEEE Electron Device Letters), and +0.12 V for 0.56 nm of its oxide (Zheng et al., IEEE Transactions on Electron Devices, 2022). No measured shift was compared for Na.", "limits": "There is no silicon channel, gate metal or fixed charge, and the layer was put at the interface by hand. The potentials have no explicit long-range electrostatics. PET-MAD's energies favour large dipoles more than r²SCAN's do, so it probably exaggerates differences between layers. The slab's free faces can set its gap. The melt's height is fixed by an assumed volume for each oxide, which the added thickness mostly repeats.", "note": "This is one small glass. Its step scatters from glass to glass by 0.6 to 1.2 V, depending on the layer, so only the mean of many is a prediction. A state's shares are as the DFT code divides it among the atoms, and another division would give other shares.", "zero_of_the_shifts": "The blank only adds HfO₂ to HfO₂, which should shift nothing, yet its vacuum step lies 0.26 ± 0.05 V from that of the stack with no layer, for an unknown cause. So the zero of these shifts is unsure by about that much, and those from the blank were mostly more negative than the measured ones.", "threshold_shift_of_all_cells_V": {"mean": -0.811, "standard_error": 0.077, "cells": 125, "mean_from_the_stack_with_no_layer": -0.545}, "r2SCAN": {"vacuum_step_hafnia_less_silica_eV": -1.014, "slab_gap_eV": 4.352, "highest_filled_state_shares": {"Si": 0.05, "O": 0.93, "Hf": 0.0, "Al": 0.0, "Na": 0.02}, "lowest_empty_state_shares": {"Si": 0.0, "O": 0.42, "Hf": 0.57, "Al": 0.0, "Na": 0.0}, "threshold_shift_V": -0.495, "largest_force_left_eV_per_angstrom": 0.087, "dopants": {"Al": {"effective_coordination_number": 3.9, "oxygen_bond_angstrom": 1.765, "share_of_its_oxygens_on_Si": 0.46, "share_of_its_oxygens_on_Hf": 0.54}, "Na": {"effective_coordination_number": 3.43, "oxygen_bond_angstrom": 2.311, "share_of_its_oxygens_on_Si": 0.71, "share_of_its_oxygens_on_Hf": 0.5}}, "Si_O_Si_bridges": 40, "oxygens_on_one_Si": 16, "O_O_bonds": 0}, "structure_from_the_learned_potentials": {"cell_angstrom": [10.5, 10.5, 29.0], "elements": "Si O O O O O O Si O Si O O Si O Si Si O O O O O O O Si O Si Si Si O Si O O Si O Si O O O Si Si O O O O O O Si Si O O O O O O Si Si O O O O O Si Si O O O O Si O Si O Si O Hf Hf O Hf Hf Hf O O Hf Hf O O Hf Hf O Hf O O O O O O O Hf O Hf Hf O O O Hf O O O O O O Hf O O Hf O O O Hf O O O Hf O O O Hf O Hf O O O O O O O Hf Hf O Hf Hf O O O O Al Al O O Al O O O Na O O O Na Al Na Na", "tags": "0001010101010001011001101010100111000001011010011110001100101100101111101222212122212212112121222111122122112211111112222221122111212121122121111111111111111111", "positions_angstrom": [[4.192, 7.309, 6.591], [10.113, 2.678, 7.267], [5.676, 0.878, 5.469], [4.847, 4.695, 12.297], [7.445, 2.252, 6.974], [4.045, 8.599, 15.778], [2.158, 2.069, 6.745], [4.732, 8.59, 12.316], [2.629, 6.923, 6.363], [5.831, 3.516, 16.133], [1.363, 6.406, 8.691], [2.592, 5.814, 11.018], [7.486, 5.762, 8.925], [6.693, 7.176, 8.812], [5.198, 10.013, 6.288], [8.423, 0.306, 10.123], [8.448, 8.192, 6.724], [7.826, 5.472, 10.488], [8.999, 7.757, 11.442], [10.499, 6.681, 6.324], [5.989, 3.708, 5.601], [3.715, 3.425, 10.35], [0.989, 8.086, 10.632], [3.377, 1.341, 7.541], [0.314, 9.105, 12.947], [1.363, 6.176, 7.064], [0.285, 1.207, 16.548], [5.959, 2.256, 6.351], [5.294, 10.088, 12.553], [1.162, 3.162, 7.427], [6.44, 9.789, 7.309], [7.811, 6.567, 19.168], [1.285, 6.473, 10.289], [9.721, 10.275, 10.971], [8.837, 1.728, 7.571], [5.156, 6.067, 6.231], [8.263, 9.516, 9.127], [6.666, 4.734, 7.971], [5.213, 7.354, 9.429], [9.986, 4.558, 13.611], [4.788, 8.552, 5.685], [7.369, 3.519, 13.16], [4.911, 5.828, 9.95], [4.737, 2.256, 7.451], [7.156, 0.683, 11.074], [1.644, 3.34, 8.982], [6.424, 5.077, 6.377], [6.333, 0.811, 12.496], [7.495, 0.719, 13.64], [5.517, 7.568, 13.284], [2.441, 0.057, 14.458], [8.926, 6.031, 8.242], [8.643, 1.626, 9.179], [3.774, 10.405, 6.957], [5.781, 3.682, 13.163], [9.032, 6.12, 11.376], [4.245, 7.67, 8.188], [7.83, 5.786, 5.876], [4.954, 8.349, 10.681], [1.404, 4.589, 6.74], [9.777, 1.255, 17.847], [10.25, 8.812, 11.471], [8.938, 6.659, 6.731], [8.978, 0.225, 6.959], [9.866, 0.995, 15.224], [2.813, 1.052, 9.038], [10.472, 5.672, 10.782], [2.458, 2.386, 10.048], [5.615, 4.364, 14.733], [3.98, 4.913, 10.907], [9.393, 4.228, 15.14], [8.029, 9.513, 7.517], [3.276, 5.914, 14.978], [9.594, 1.478, 23.105], [4.346, 9.312, 22.004], [0.847, 7.873, 23.528], [6.095, 1.477, 23.105], [2.611, 10.333, 19.185], [9.594, 6.728, 23.103], [4.396, 9.594, 19.85], [2.596, 8.195, 21.711], [7.844, 9.315, 22.007], [2.595, 6.725, 23.1], [2.598, 1.785, 19.045], [0.842, 5.432, 23.47], [0.845, 4.061, 22.002], [9.483, 5.55, 19.445], [7.84, 5.434, 23.477], [4.69, 8.386, 17.821], [0.665, 5.907, 16.432], [7.846, 2.627, 23.531], [5.778, 1.993, 18.689], [6.095, 2.947, 21.715], [0.777, 9.718, 19.819], [7.846, 7.876, 23.531], [4.344, 7.873, 23.529], [7.844, 4.064, 22.005], [4.438, 6.837, 19.308], [8.513, 2.326, 14.335], [6.235, 0.149, 19.403], [7.797, 9.328, 19.962], [2.595, 2.945, 21.71], [4.343, 2.624, 23.529], [4.879, 6.883, 15.073], [7.84, 0.185, 23.479], [9.583, 0.226, 21.52], [0.91, 2.724, 16.495], [3.135, 8.57, 12.614], [0.847, 2.623, 23.529], [2.59, 0.221, 21.519], [2.437, 5.896, 19.406], [4.488, 4.237, 19.885], [0.53, 6.773, 18.933], [3.934, 3.032, 18.324], [4.462, 2.736, 16.393], [2.781, 4.673, 17.98], [8.021, 1.242, 19.446], [0.846, 9.311, 22.003], [9.594, 8.199, 21.716], [6.09, 0.224, 21.519], [0.842, 0.182, 23.472], [4.345, 4.062, 22.002], [2.592, 5.47, 21.518], [7.733, 4.098, 19.845], [1.358, 7.995, 15.145], [6.095, 6.725, 23.104], [6.089, 5.474, 21.517], [6.06, 5.642, 19.253], [9.411, 4.138, 17.925], [6.159, 4.305, 17.578], [4.345, 0.182, 23.475], [9.978, 3.023, 13.089], [6.096, 8.198, 21.716], [5.618, 6.816, 16.916], [9.583, 5.474, 21.518], [7.719, 2.804, 18.291], [9.403, 10.153, 19.171], [9.595, 2.949, 21.716], [2.595, 1.476, 23.102], [0.762, 7.928, 17.236], [4.345, 5.431, 23.474], [5.363, 2.129, 12.778], [9.634, 8.908, 17.602], [0.86, 4.52, 19.973], [1.878, 9.072, 13.752], [1.608, 6.219, 14.944], [7.248, 2.635, 16.097], [1.365, 10.472, 16.897], [3.022, 10.142, 16.019], [3.841, 10.429, 17.526], [2.514, 8.212, 18.181], [8.97, 5.605, 12.893], [0.562, 2.589, 19.135], [0.925, 5.234, 13.715], [6.304, 9.482, 17.854], [1.896, 1.691, 11.317], [2.552, 10.011, 10.683], [10.497, 4.254, 16.531], [8.964, 9.534, 14.403], [1.52, 1.904, 13.412]]}, "structure_after_r2SCAN": {"cell_angstrom": [10.5, 10.5, 29.0], "elements": "Si O O O O O O Si O Si O O Si O Si Si O O O O O O O Si O Si Si Si O Si O O Si O Si O O O Si Si O O O O O O Si Si O O O O O O Si Si O O O O O Si Si O O O O Si O Si O Si O Hf Hf O Hf Hf Hf O O Hf Hf O O Hf Hf O Hf O O O O O O O Hf O Hf Hf O O O Hf O O O O O O Hf O O Hf O O O Hf O O O Hf O O O Hf O Hf O O O O O O O Hf Hf O Hf Hf O O O O Al Al O O Al O O O Na O O O Na Al Na Na", "tags": "0001010101010001011001101010100111000001011010011110001100101100101111101222212122212212112121222111122122112211111112222221122111212121122121111111111111111111", "positions_angstrom": [[4.192, 7.309, 6.591], [10.113, 2.678, 7.267], [5.676, 0.878, 5.469], [4.86, 4.646, 12.25], [7.445, 2.252, 6.974], [4.032, 8.442, 15.692], [2.158, 2.069, 6.745], [4.705, 8.536, 12.296], [2.629, 6.923, 6.363], [5.861, 3.384, 16.023], [1.363, 6.406, 8.691], [2.585, 5.796, 11.003], [7.486, 5.762, 8.925], [6.693, 7.176, 8.812], [5.198, 10.013, 6.288], [8.401, 0.304, 10.118], [8.448, 8.192, 6.724], [7.816, 5.444, 10.479], [8.965, 7.717, 11.437], [10.499, 6.681, 6.324], [5.989, 3.708, 5.601], [3.721, 3.416, 10.311], [0.949, 8.07, 10.619], [3.377, 1.341, 7.541], [0.268, 9.049, 12.937], [1.363, 6.176, 7.064], [0.289, 1.057, 16.432], [5.959, 2.256, 6.351], [5.241, 10.038, 12.546], [1.162, 3.162, 7.427], [6.44, 9.789, 7.309], [7.795, 6.38, 19.07], [1.273, 6.459, 10.287], [9.684, 10.258, 10.981], [8.837, 1.728, 7.571], [5.156, 6.067, 6.231], [8.263, 9.516, 9.127], [6.666, 4.734, 7.971], [5.213, 7.354, 9.429], [9.995, 4.445, 13.524], [4.788, 8.552, 5.685], [7.376, 3.413, 13.051], [4.904, 5.826, 9.937], [4.737, 2.256, 7.451], [7.098, 0.651, 11.024], [1.644, 3.34, 8.982], [6.424, 5.077, 6.377], [6.294, 0.74, 12.459], [7.473, 0.605, 13.574], [5.5, 7.497, 13.233], [2.444, -0.053, 14.395], [8.926, 6.031, 8.242], [8.643, 1.626, 9.179], [3.774, 10.405, 6.957], [5.791, 3.609, 13.089], [9.02, 6.081, 11.369], [4.245, 7.67, 8.188], [7.83, 5.786, 5.876], [4.949, 8.351, 10.662], [1.404, 4.589, 6.74], [9.78, 1.105, 17.727], [10.204, 8.784, 11.462], [8.938, 6.659, 6.731], [8.978, 0.225, 6.959], [9.867, 0.87, 15.111], [2.813, 1.052, 9.038], [10.464, 5.649, 10.773], [2.458, 2.382, 10.044], [5.655, 4.288, 14.658], [3.977, 4.899, 10.88], [9.409, 4.091, 15.046], [8.029, 9.513, 7.517], [3.279, 5.758, 14.888], [9.59, 1.29, 22.983], [4.342, 9.123, 21.882], [0.843, 7.684, 23.406], [6.091, 1.288, 22.983], [2.602, 10.172, 19.09], [9.59, 6.539, 22.982], [4.395, 9.415, 19.735], [2.592, 8.007, 21.589], [7.84, 9.126, 21.885], [2.591, 6.536, 22.979], [2.606, 1.622, 18.939], [0.837, 5.244, 23.348], [0.841, 3.873, 21.88], [9.468, 5.376, 19.329], [7.836, 5.246, 23.355], [4.676, 8.221, 17.728], [0.675, 5.758, 16.319], [7.842, 2.438, 23.409], [5.786, 1.822, 18.547], [6.091, 2.759, 21.594], [0.764, 9.542, 19.701], [7.842, 7.687, 23.409], [4.34, 7.684, 23.408], [7.839, 3.876, 21.883], [4.415, 6.653, 19.216], [8.528, 2.204, 14.21], [6.226, -0.016, 19.287], [7.8, 9.167, 19.837], [2.591, 2.756, 21.588], [4.339, 2.435, 23.407], [4.875, 6.724, 14.993], [7.836, -0.003, 23.358], [9.579, 0.037, 21.398], [0.926, 2.571, 16.376], [3.104, 8.485, 12.554], [0.843, 2.435, 23.407], [2.586, 0.032, 21.397], [2.429, 5.708, 19.286], [4.492, 4.033, 19.756], [0.516, 6.596, 18.813], [3.942, 2.844, 18.187], [4.485, 2.606, 16.249], [2.783, 4.496, 17.858], [8.009, 1.071, 19.321], [0.841, 9.123, 21.881], [9.589, 8.011, 21.594], [6.086, 0.036, 21.397], [0.837, -0.006, 23.35], [4.341, 3.874, 21.88], [2.587, 5.282, 21.396], [7.745, 3.91, 19.73], [1.364, 7.858, 15.049], [6.091, 6.536, 22.982], [6.085, 5.285, 21.396], [6.041, 5.467, 19.146], [9.426, 3.971, 17.807], [6.184, 4.145, 17.469], [4.341, -0.007, 23.353], [9.979, 2.924, 12.97], [6.092, 8.009, 21.594], [5.596, 6.639, 16.834], [9.578, 5.286, 21.396], [7.735, 2.63, 18.169], [9.396, 9.995, 19.044], [9.59, 2.76, 21.594], [2.591, 1.287, 22.98], [0.757, 7.774, 17.136], [4.34, 5.242, 23.352], [5.336, 2.062, 12.747], [9.631, 8.759, 17.462], [0.856, 4.343, 19.854], [1.848, 8.98, 13.694], [1.622, 6.091, 14.846], [7.267, 2.498, 15.963], [1.361, 10.328, 16.799], [3.021, 9.988, 15.941], [3.84, 10.281, 17.438], [2.504, 8.071, 18.071], [8.966, 5.529, 12.874], [0.592, 2.452, 18.954], [0.94, 5.108, 13.615], [6.292, 9.31, 17.742], [1.896, 1.69, 11.315], [2.531, 10.011, 10.68], [10.517, 4.106, 16.425], [8.916, 9.398, 14.451], [1.587, 1.885, 13.43]]}, "run_times": ["melt and quench of 2 cells with the learned potential PET-MAD, 64 runs (160 atoms): 2,497 to 6,176 s each on 4 vCPUs (AMD EPYC, Intel Xeon).", "r²SCAN relaxation, 125 runs (160 atoms): 102 to 936 s each on 16 vCPUs (AMD EPYC, Intel Xeon).", "HSE06 single point, 4 runs (160 atoms): 386 to 855 s each on 16 vCPUs (AMD EPYC, Intel Xeon)."]}